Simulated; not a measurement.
{"material": "perovskite SrTiO₃ with 1 Mg for Sr in 4 formula units, stress-free", "wanted": "its permittivity, soft modes and gap, as a capacitor's dielectric", "series": ["perovskite SrTiO₃ with n times 1 Mg for Sr, in the lowest arrangement found, stress-free: the share changes", "perovskite SrTiO₃ with n times 1 Mg for Sr, with its cations in a quasi-random order, stress-free: the share changes", "perovskite SrTiO₃ with 1 M for Sr in 4 formula units, stress-free: M changes"], "method": "Plane-wave PAW DFT in VASP 6.6.1 (a patched build, r10), at 0 K and without spin, in a neutral periodic cell, Sr₃MgTi₄O₁₂. It has a cutoff of 600 eV, mostly the GW potentials, a correction for Pulay stress, and 16 k-points, moved a quarter of a step off Γ. The learned potential PET-MAD searched for distortions from 34 shaken starts, and PBEsol relaxed its lowest 2 minima and went on from the lowest. Each functional relaxed the atoms and the lattice itself, and went on downhill wherever a vibration at Γ was unstable, alone or with a strain, whose stiffness was taken from the learned potential. So only distortions with this cell's period were tried. Force constants are by central differences: along all 57 directions in PBEsol, and along the soft and polar ones (11 in r²SCAN+rVV10 and 11 in the LDA) in the others, with PBEsol's between the rest. Optical permittivities and Born charges are by perturbation theory, which VASP doesn't have for meta-GGAs. So each permittivity that is labelled r²SCAN+rVV10 has that functional's structure and forces, but PBEsol's optical part and Born charges on that structure. For fields of 1 MV/cm, the atoms are relaxed at fixed strain under the field's forces on their zero-field Born charges, with the symmetry that the field leaves. Gaps are on a finer mesh through Γ. A hybrid's is for the r²SCAN+rVV10 structure, as PBEsol's gap there plus the hybrid's change from it on a coarse mesh. The dielectric-dependent hybrid is PBE0 with its share of exact exchange set to 1 over PBEsol's mean optical permittivity there.", "definitions": "Permittivities are relative and at fixed strain, for one domain with classical ions at 0 K, and have no part from moving walls, hopping defects or carriers. a, b and c are the conventional axes of the ideal perovskite structure, as this cell deforms them. Where it shears them, values along a, b and c are along the three perpendicular directions that lie nearest to them. A mean is a third of the trace. A numerical range is for every force constant being 0.1 eV/Å² stiffer or softer, and a permittivity is given as over a value where a direction that carries a dipole is too flat to resolve. The permittivity between two fields is the change in electric displacement over the change in field, each applied to the relaxed cell. An axis's soft mode is the lowest transverse vibration that gives at least a tenth of the ions' permittivity along it, or else the one that gives most. Where several give about a tenth, a slight change in the forces can change which that is. A negative frequency is an imaginary one. A polar distortion is one that allows a polarisation which the ions on their ideal sites wouldn't, and may be only a dopant's off-centring. Shifts are from the nearest ideal sites, less the anions' mean shift. Their polarisation has no part from the electrons, and includes that of the atoms that move around a dopant or vacancy, which isn't ferroelectricity. Space groups hold within 0.012 Å, and coordinations are Hoppe's effective ones. A cell's framework is the bonds of the cations on Ti's sites, up to 1.3 times each one's mean length. The cell counts as its phase while it keeps most of the ideal framework's bonds, gains few others, and keeps roughly its shape, so it may be tilted, distorted, or rebuilt around a dopant.", "known_errors": ["Against measurements, where the first method is judged by marks that were set beforehand. In these checks alone, a cell with any polar distortion counts as having a 1/ε of 0, since none of the measured crystals is ferroelectric.", "1/ε of titanates and KTaO₃ at room temperature, in r²SCAN+rVV10, PBEsol and the LDA: 5 values are off by a mean 46%, 61% and 32%, or with signs −43%, −61% and −12% (mark 20%). That misses. Scored again afterwards, with each polar cell's own permittivity: 5 values are off by a mean 36%, 42% and 32%, or with signs −33%, −41% and −12%.", "1/ε of rutile, titanates and BaZrO₃ under 50 K, in r²SCAN+rVV10, PBEsol and the LDA: 6 values are off by a mean 32%, 49% and 31%, or with signs −27%, −49% and −2.7% (mark 20%). That misses.", "1/ε between undoped oxides or their axes, in r²SCAN+rVV10, PBEsol and the LDA: 20 changes are off by 23%, 24% and 26% of their mean size (mark 50%); the sign is right in 20, 20 and 20 of 20 (mark 80%). That passes. Scored again afterwards, with each polar cell's own permittivity: 20 changes are off by 24%, 26% and 26% of their mean size; the sign is right in 20, 19 and 20 of 20.", "1/ε with doping or alloying, in rutile, perovskites and MgO, where Al in rutile has only a sign, in r²SCAN+rVV10, PBEsol and the LDA: 7 changes are off by 132%, 122% and 136% of their mean size (mark 50%); the sign is right in 8, 5 and 7 of 10 (mark 80%). That misses. Scored again afterwards, with each polar cell's own permittivity: 7 changes are off by 62%, 72% and 63% of their mean size; the sign is right in 8, 6 and 7 of 10.", "Whether a crystal, alloy or strained film is ferroelectric when cold, in r²SCAN+rVV10, PBEsol and the LDA: it's right in 17, 15 and 17 of 19 (mark 80%). That passes.", "SrTiO₃'s permittivity between ±1 MV/cm at room temperature, from a fit that is probably extrapolated, and which of two directions in rutile a field lowers more, in r²SCAN+rVV10, PBEsol and the LDA: 1 value is off by 39%, 54% and 17%, or with signs 39%, 54% and 17% (mark 30%); the sign is right in 1, 1 and 1 of 1 (mark 100%). That misses.", "Undoped oxides' soft modes at room temperature, in r²SCAN+rVV10, PBEsol and the LDA: 11 values are off by a mean 17%, 27% and 15%, or with signs −14%, −27% and −9% (mark 15%). That misses.", "Undoped oxides' lattice constants at room temperature, in r²SCAN+rVV10, PBEsol and the LDA: 12 values are off by a mean 0.2%, 0.3% and 1.2%, or with signs −0.2%, −0.3% and −1.2% (mark 0.5%). That passes.", "Undoped oxides' optical permittivity, which for the first method is PBEsol's on its structure, in r²SCAN+rVV10, PBEsol and the LDA: 7 values are off by a mean 15%, 16% and 15%, or with signs 15%, 16% and 15% (mark 10%). That misses.", "Undoped oxides' gaps, mostly optical ones, in HSE06, the dielectric-dependent hybrid, r²SCAN+rVV10, PBEsol and the LDA: 18 values are off by a mean 8%, 6%, 29%, 42% and 40%, or with signs −2.6%, 3.0%, −29%, −42% and −40% (mark 10%); 11 changes are off by 38%, 20%, 38%, 48% and 43% of their mean size (mark 50%); the sign is right in 10, 11, 10, 9 and 10 of 11 (mark 80%). That passes.", "Undoped SrTiO₃ is slightly ferroelectric here in r²SCAN+rVV10 and PBEsol, but not in the LDA, so a change that undoes this can raise its permittivity. The real crystal isn't polar even when cold, because of its ions' quantum motion, which is left out here.", "A ferroelectric cell's permittivity is that of one frozen domain. So a dopant or strain that makes it more polar can lower it here, and yet raise it at room temperature, by bringing the Curie point nearer. No such permittivity has a check against measurements.", "A finer k-mesh moved a soft mode's force constant by up to 0.1 eV/Å² in rutile, anatase and SrTiO₃, which is about 3% of a permittivity of 100, and 30% of one of 1,000. Equivalent axes can differ by as much. Four cases were repeated whole on finer meshes, which moved their gaps by under 1%.", "In the first 63 repeats in Quantum ESPRESSO, with other potentials, PBEsol's 1/ε differed by a median 3%. Soft crystals differed more: KTaO₃'s permittivity was about 330 here and 2,500 there, and BaO's 109 and 75.", "A doped cell is one arrangement, and not an average over them. So the arrangement, and the cell's shape, can decide the sign of a change, and of a trend with the share.", "The learned potential slightly favours polar forms. Of the first 135 cells that were searched again from another seed, two ended lower, by 1 and 4 meV per formula unit. "], "doubts": ["Some of these results are doubtful; see the notes after them."], "static_permittivity_along_a_b_c": {"r²SCAN+rVV10": [24.2, 58.0, 106], "PBEsol": [24.8, 63.2, 112], "LDA": [28.0, 58.4, 95.1]}, "mean_static_permittivity": {"r²SCAN+rVV10": 62.6, "PBEsol": 66.6, "LDA": 60.5}, "principal_static_permittivities": {"r²SCAN+rVV10": [23.2, 59.0, 106], "PBEsol": [24.1, 63.9, 112], "LDA": [27.1, 59.3, 95.1]}, "optical_permittivity_along_a_b_c": {"PBEsol on the r²SCAN+rVV10 structure": [5.1, 5.85, 5.73], "PBEsol": [5.09, 5.84, 5.73], "LDA": [5.32, 5.98, 5.85]}, "along c (the most polarisable axis in PBEsol)": {"static_permittivity's_numerical_range": {"r²SCAN+rVV10": [99.5, 113], "PBEsol": [105, 120], "LDA": [90.6, 100]}, "permittivity_between_fields_of_±1_MV_per_cm": {"r²SCAN+rVV10": 91.6, "PBEsol": 95.4, "LDA": 87.4}, "polarisation_gained_in_each_field_uC_per_cm2": {"r²SCAN+rVV10": [8.02, 8.02], "PBEsol": [8.36, 8.36], "LDA": [7.65, 7.65]}, "energy_stored_in_each_field_J_per_cm3": {"r²SCAN+rVV10": [3.73, 3.73], "PBEsol": [3.85, 3.85], "LDA": [3.66, 3.66]}}, "soft_mode_along_a_b_c_per_cm": {"r²SCAN+rVV10": [71, 104, 97], "PBEsol": [158, 97, 95], "LDA": [169, 104, 100]}, "its_share_of_the_ions'_permittivity": {"r²SCAN+rVV10": [0.1, 0.14, 0.43], "PBEsol": [0.13, 0.17, 0.42], "LDA": [0.11, 0.17, 0.27]}, "the_cell's_lowest_and_highest_optical_vibration_per_cm": {"PBEsol": [69, 811]}, "gap_eV": {"r²SCAN+rVV10": 2.71, "PBEsol": 2.32, "LDA": 2.32, "HSE06": 3.89, "dielectric-dependent hybrid": 3.98}, "dielectric-dependent_hybrid's_share_of_exact_exchange": 0.18, "space_group": {"r²SCAN+rVV10": "Pm, with a polar distortion", "PBEsol": "Pm, with a polar distortion", "LDA": "Pm, with a polar distortion"}, "a_b_c_A": {"r²SCAN+rVV10": [3.988, 3.832, 3.838], "PBEsol": [3.988, 3.827, 3.832], "LDA": [3.907, 3.803, 3.807]}, "angles_deg": {"r²SCAN+rVV10": [90.0, 90.0, 91.6], "PBEsol": [90.0, 90.0, 91.5], "LDA": [90.0, 90.0, 91.3]}, "volume_per_formula_unit_A3": {"r²SCAN+rVV10": 58.64, "PBEsol": 58.45, "LDA": 56.55}, "mean_polar_shift_of_Ti_along_a_b_c_A": {"r²SCAN+rVV10": [-0.217, 0.066, 0.0], "PBEsol": [-0.22, 0.066, 0.0], "LDA": [-0.182, 0.065, 0.0]}, "polarisation_of_the_ions'_shifts_by_formal_charges_uC_per_cm2": {"r²SCAN+rVV10": 44.1, "PBEsol": 44.8, "LDA": 40.2}, "mean_angle_at_the_anions_that_join_octahedra_deg": {"r²SCAN+rVV10": 159.1, "PBEsol": 158.7, "LDA": 159.0}, "what_explains_them_in_r²SCAN+rVV10": {"by_element": {"Mg": {"mean_bond_A": 2.114, "shortest_bond_A": 2.062, "coordination": 4.6, "largest_shift_A": 0.83, "mean_PBEsol_born_charge_along_a_b_c_e": [2.31, 2.28, 2.33]}, "Sr": {"mean_bond_A": 2.646, "shortest_bond_A": 2.459, "coordination": 9.6, "largest_shift_A": 0.29, "mean_PBEsol_born_charge_along_a_b_c_e": [2.65, 2.45, 2.46]}, "Ti": {"mean_bond_A": 1.926, "shortest_bond_A": 1.789, "coordination": 5.2, "largest_shift_A": 0.27, "mean_PBEsol_born_charge_along_a_b_c_e": [5.15, 6.69, 6.42]}, "O": {"largest_shift_A": 0.51, "mean_PBEsol_born_charge_along_a_b_c_e": [-2.57, -3.03, -2.95]}}, "framework's_bonds": {"ideal": 24, "lost": 0, "new": 0}, "valence_edge": {"over_the_mean_potential_at_the_oxygen_cores_eV": 122.18, "elements'_shares": {"O": 0.97}}, "conduction_edge": {"over_the_mean_potential_at_the_oxygen_cores_eV": 124.89, "elements'_shares": {"Ti": 0.95}}}, "changes": {"from": "perovskite SrTiO₃, stress-free", "1000 over the mean static permittivity": {"r²SCAN+rVV10": 14.5, "PBEsol": 11.9, "LDA": 15.0, "methods_agree_on_the_sign": "yes"}, "the permittivity between fields of ±1 MV/cm along the most polarisable axis": {"r²SCAN+rVV10": -147.4, "PBEsol": -171.6, "LDA": -107.6, "methods_agree_on_the_sign": "yes"}, "the gap, in eV": {"r²SCAN+rVV10": 0.33, "PBEsol": 0.2, "LDA": 0.34, "HSE06": 0.4, "dielectric-dependent hybrid": 0.56, "methods_agree_on_the_sign": "yes"}}, "r²SCAN+rVV10_structure": {"cell_A": [[3.935, 3.779, 0.0], [4.04, -3.885, 0.0], [0.0, 0.0, -7.677]], "fractional_positions": {"Mg": "0.9581 0.8801 0.5000", "Sr": "0.9894 0.9709 0.0000; 0.4959 0.5013 0.5000; 0.5052 0.4871 0.0000", "Ti": "0.9916 0.4740 0.7517; 0.9916 0.4740 0.2483; 0.4865 0.9930 0.7430; 0.4865 0.9930 0.2570", "O": "0.9635 0.5121 0.5000; 0.0473 0.5305 0.0000; 0.2895 0.2957 0.7383; 0.5987 0.0189 0.5000; 0.2895 0.2957 0.2617; 0.4587 0.9912 0.0000; 0.2174 0.8145 0.6987; 0.2174 0.8145 0.3013; 0.7797 0.2418 0.7815; 0.7270 0.7348 0.7631; 0.7797 0.2418 0.2185; 0.7270 0.7348 0.2369"}}, "notes_on_the_results": {"doubts": ["In r²SCAN+rVV10, PBEsol and the LDA the cell is polar, so its permittivity may be a frozen ferroelectric's, and far from that at room temperature."]}, "run_times": ["a search with the learned potential PET-MAD (20 atoms): 68 s on 16 vCPUs (AMD EPYC).", "PBEsol relaxation in VASP, 3 runs (20 atoms): 152 to 266 s each on 16 vCPUs (AMD EPYC, Intel Xeon).", "PBEsol forces on displaced atoms in VASP, 4 runs (20 atoms): 898 to 1,341 s each on 16 vCPUs (AMD EPYC).", "r²SCAN+rVV10 relaxation in VASP (20 atoms): 517 s on 16 vCPUs (AMD EPYC).", "PBEsol permittivity and Born charges by perturbation theory in VASP, 2 runs (20 atoms): 598 to 724 s each on 16 vCPUs (AMD EPYC).", "r²SCAN+rVV10 forces on displaced atoms in VASP, 3 runs (20 atoms): 719 to 872 s each on 16 vCPUs (AMD EPYC).", "r²SCAN+rVV10 relaxation under constant forces in VASP (20 atoms): 918 s on 16 vCPUs (AMD EPYC).", "r²SCAN+rVV10 levels on a fine mesh in VASP (20 atoms): 319 s on 16 vCPUs (AMD EPYC).", "PBEsol relaxation under constant forces in VASP (20 atoms): 180 s on 16 vCPUs (AMD EPYC).", "PBEsol levels on a fine mesh in VASP, 2 runs (20 atoms): 194 to 202 s each on 16 vCPUs (AMD EPYC).", "LDA relaxation in VASP (20 atoms): 224 s on 16 vCPUs (AMD EPYC).", "LDA forces on displaced atoms in VASP (20 atoms): 584 s on 16 vCPUs (AMD EPYC).", "LDA permittivity and Born charges by perturbation theory in VASP (20 atoms): 632 s on 16 vCPUs (AMD EPYC).", "LDA relaxation under constant forces in VASP (20 atoms): 230 s on 16 vCPUs (AMD EPYC).", "LDA levels on a fine mesh in VASP (20 atoms): 172 s on 16 vCPUs (Intel Xeon).", "HSE06 single point in VASP (20 atoms): 388 s on 32 vCPUs (AMD EPYC).", "dielectric-dependent hybrid single point in VASP (20 atoms): 349 s on 32 vCPUs (AMD EPYC)."]}